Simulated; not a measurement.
{"formula": "PtInGa4", "space_group": "P2_1/m", "property": "electric field gradients and quadrupole couplings", "method": {"name": "r²SCAN", "program": "dft", "known_error": "These runs use's own PAW data, which differ from the ground state's."}, "notes": ["The gradients are for atoms at rest. Vzz is the tensor's principal value of largest size. A coupling is the size of eQVzz/h, for the isotope's tabulated quadrupole moment Q (Stone, IAEA, INDC(NDS)-0833, 2021). A site's number counts its element's sites in the structure's order.", "Spin–orbit coupling is left out, which can move the gradients at and beside Pt and In. In our tests it moved some heavy elements' by next to nothing, and Bi's in Bi₂Se₃ by over half.", "We haven't compared a gradient at Pt with measurement, so the known error doesn't cover it."], "caution": "Some of these results are doubtful; see the notes after them.", "structure": {"cell": {"a": 3.945, "b": 7.931, "c": 7.152, "beta": 97.81}, "sites": [["Pt", "2e", 0.2871, 0.25, 0.5166], ["In", "2e", 0.7036, 0.25, 0.2346], ["Ga", "2a", 0, 0, 0], ["Ga", "2e", 0.3608, 0.25, 0.8698], ["Ga", "4f", 0.2003, 0.5519, 0.3658]], "relaxed_in": "r²SCAN", "starting_structure": "a calculated one from the Alexandria database"}, "values": {"sites": {"Pt": {"Vzz_1e21_V_per_m2": -9.78, "asymmetry": 0.51, "Vzz_axis": "along b"}, "In": {"Vzz_1e21_V_per_m2": 12.2, "asymmetry": 0.87, "isotope": "115In", "quadrupole_coupling_size_MHz": 227, "highest_NQR_line_MHz": 35.4}, "Ga1": {"Vzz_1e21_V_per_m2": -8.43, "asymmetry": 0.23, "isotope": "69Ga", "quadrupole_coupling_size_MHz": 34.9, "highest_NQR_line_MHz": 17.6}, "Ga2": {"Vzz_1e21_V_per_m2": -10.1, "asymmetry": 0.15, "isotope": "69Ga", "quadrupole_coupling_size_MHz": 41.7, "highest_NQR_line_MHz": 20.9}, "Ga3": {"Vzz_1e21_V_per_m2": -3.15, "asymmetry": 0.49, "isotope": "69Ga", "quadrupole_coupling_size_MHz": 13.0, "highest_NQR_line_MHz": 6.77}}}, "ground_state": {"method": "r²SCAN", "program": "dft", "energy_above_hull_meV_per_atom": 76, "magnetic_order": "none"}, "notes_on_the_results": {"notes": ["By Löwdin's projections in the DFT code, Pt's d orbitals hold 8.97 electrons, and dxy + dx²−y² − (dxz + dyz)/2 − dz² is +0.02, with z along the axis of Vzz. These counts move charge from anions to cations, so they compare only between sites with like neighbours, and to about 0.03 electron. A positive imbalance makes Vzz more positive, but uneven p orbitals, which aren't counted, often outweigh it.", "The gradient at Pt is what is left of large parts that cancel.", "At In, Ga1, Ga2 and Ga3, a coarser mesh of k-points may change the gradient by up to a quarter, or by 0.04 × 10²¹ V/m² where it is small.", "Where the asymmetry is near 1, Vzz's sign and axis say little."]}, "run_times": {"this_property": ["r²SCAN single point with electric field gradients (12 atoms, 910 k-points): 70 s on 16 vCPUs (Intel Xeon).", "r²SCAN single point with electric field gradients on a coarser k-mesh as a check (12 atoms, 420 k-points): 96 s on 4 vCPUs (Intel Xeon).", "r²SCAN single point (12 atoms, 420 k-points): 20 s on 16 vCPUs (AMD EPYC).", "Together these used 30 vCPU-minutes."]}}